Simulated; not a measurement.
{"material": "amorphous SiO₂/largely crystalline HfO₂ with an oxide layer of 50% Mo and 50% Pm", "family": "dipole layers between amorphous silica and largely crystalline hafnia", "design": {"dopant": "Mo", "codopant": "Pm", "share": 50}, "added_cations_1e14_per_cm2": {"Mo": 3.63, "Pm": 3.63}, "method": "Learned potentials made this structure. NEP89 quenched the two films, and PET-MAD relaxed them, and then, with every mass set to 25 u, melted the middle of the stack at 5000 K, held it at 3200 K for 4.5 ps, cooled it to 1400 K in 9 ps and then to 100 K, and relaxed it. r²SCAN in our DFT code at 500 eV (PAW, Γ point, dipole correction) then relaxed it for up to 12 steps, towards 0.12 eV/Å. Atoms tagged 0 stayed where the potentials put them, and those tagged 2 moved as one body. The undoped stacks' and crystalline oxides' values were calculated beforehand in our DFT code, with the same PAW files. A threshold shift is the vacuum step of a blank, which is the same stack with a layer of HfO₂, less this stack's. The learned potential is poor for open 4f shells, so it melted La in place of Pm, and only the DFT relaxation tells the two apart. There Pm is trivalent, with its 4f electrons held in the core, so their levels are left out of the gap.", "check_against_measurements": "This method missed its check: for six elements, differences between mean shifts were 0.32 V off, where 0.25 was allowed and predicting no change gives 0.44. That supports a large change's direction, and not its size. The other quantities are unchecked. No measured shift was compared for Mo. No measured shift was compared for Pm.", "limits": "There is no silicon channel, gate metal or fixed charge, and the layer was put at the interface by hand. The potentials have no explicit long-range electrostatics. PET-MAD's energies favour large dipoles more than r²SCAN's do, so it probably exaggerates differences between layers. The slab's free faces can set its gap. The melt's height is fixed by an assumed volume for each oxide, which the added thickness mostly repeats.", "note": "This is one small glass. Its step scatters from glass to glass by 0.6 to 1.2 V, depending on the layer, so only the mean of many is a prediction. A state's shares are as our DFT code divides it among the atoms, and another division would give other shares.", "caution": "Some of these results are doubtful; see the notes after them.", "zero_of_the_shifts": "The blank only adds HfO₂ to HfO₂, which should shift nothing, yet its vacuum step lies 0.26 ± 0.05 V from that of the stack with no layer, for an unknown cause. So the zero of these shifts is unsure by about that much, and those from the blank were mostly more negative than the measured ones.", "threshold_shift_of_all_cells_V": {"mean": -0.366, "standard_error": 0.074, "cells": 124, "mean_from_the_stack_with_no_layer": -0.095}, "r2SCAN": {"vacuum_step_hafnia_less_silica_eV": 0.812, "slab_gap_eV": 1.1, "highest_filled_state_shares": {"O": 0.96, "Si": 0.0, "Hf": 0.04, "Mo": 0.0, "Pm": 0.0}, "lowest_empty_state_shares": {"O": 0.39, "Si": 0.01, "Hf": 0.02, "Mo": 0.58, "Pm": 0.0}, "threshold_shift_V": -1.586, "largest_force_left_eV_per_angstrom": 0.105, "dopants": {"Mo": {"effective_coordination_number": 3.88, "oxygen_bond_angstrom": 1.777, "share_of_its_oxygens_on_Si": 0.13, "share_of_its_oxygens_on_Hf": 0.4}, "Pm": {"effective_coordination_number": 5.73, "oxygen_bond_angstrom": 2.391, "share_of_its_oxygens_on_Si": 0.19, "share_of_its_oxygens_on_Hf": 0.85}}, "Si_O_Si_bridges": 43, "oxygens_on_one_Si": 10, "O_O_bonds": 0}, "structure_from_the_learned_potentials": {"cell_angstrom": [10.5, 10.5, 30.0], "elements": "O O O O O O Si O O O O Si O Si O O O O O O Si Si O O O Si O O Si Si O O Si O O O Si Si O O O Si O Si O Si O O O O O Si Si Si O O Si Si O Si O Si O Si O O O Si O O O Si O O O Hf O O O Hf Hf Hf O O O Hf Hf O O O O O O O O O O O Hf O O Hf O Hf O Hf O O Hf Hf O O Hf O O Hf Hf Hf O O O O O Hf Hf Hf O O O O O O Hf O O O Hf Hf O O Hf Hf O O Mo O Pm O O O O O O Pm O Pm O Mo O O O O Mo Pm Mo O O O O O", "tags": "10001101011011010100010001101011110100110100101110011000110110110010001012112222121121221212222111111221211221212112211222212111121221121112221211111111111111111111111111", "positions_angstrom": [[10.258, 5.784, 12.888], [0.661, 9.747, 8.119], [6.392, 0.08, 5.855], [7.056, 6.276, 7.744], [6.076, 0.614, 13.277], [4.617, 8.961, 9.976], [3.548, 4.322, 8.366], [3.771, 4.551, 14.716], [1.014, 5.761, 5.496], [1.993, 9.584, 10.65], [9.001, 4.864, 17.873], [2.032, 4.522, 5.795], [3.509, 1.731, 15.183], [6.231, 9.105, 9.848], [0.21, 8.219, 6.001], [8.894, 2.21, 9.459], [8.786, 9.761, 6.844], [3.421, 5.436, 9.514], [6.623, 9.384, 8.269], [3.448, 2.837, 9.014], [7.683, 5.137, 8.675], [3.615, 9.77, 10.965], [4.848, 4.446, 7.397], [6.923, 8.059, 5.919], [3.56, 4.6, 5.144], [10.347, 5.635, 9.326], [6.556, 4.299, 9.512], [0.083, 6.417, 7.908], [1.485, 10.443, 9.351], [8.781, 2.547, 7.869], [6.777, 7.76, 10.68], [4.557, 4.011, 11.366], [2.579, 8.328, 13.411], [3.701, 9.041, 12.452], [0.452, 0.403, 5.741], [10.143, 2.684, 11.793], [10.4, 6.648, 6.298], [6.131, 1.59, 6.422], [0.302, 4.064, 9.594], [6.17, 3.166, 14.306], [1.228, 3.154, 5.346], [10.324, 2.589, 10.186], [7.602, 1.926, 6.981], [0.953, 1.858, 6.308], [0.578, 6.555, 10.435], [5.069, 4.354, 5.79], [8.768, 5.752, 9.694], [4.571, 6.585, 11.553], [6.531, 2.429, 11.414], [2.431, 1.623, 6.917], [10.278, 2.245, 7.362], [10.182, 8.071, 18.198], [5.918, 0.937, 11.7], [3.51, 1.493, 8.109], [5.62, 2.829, 5.47], [5.017, 1.381, 7.575], [6.172, 6.768, 11.841], [6.162, 3.952, 11.057], [8.871, 6.285, 5.811], [3.667, 5.334, 11.106], [0.841, 1.357, 9.817], [7.275, 6.494, 6.153], [8.59, 1.255, 13.808], [0.994, 6.322, 11.957], [2.263, 4.556, 7.407], [8.531, 4.134, 7.737], [6.718, 10.394, 10.721], [10.399, 9.663, 6.674], [6.222, 5.468, 5.398], [3.064, 0.186, 8.918], [1.322, 7.733, 12.642], [7.186, 9.444, 6.734], [3.638, 6.115, 18.35], [4.114, 10.29, 24.844], [7.293, 0.771, 21.156], [2.296, 6.597, 20.051], [9.351, 2.644, 22.843], [7.611, 7.85, 24.799], [7.616, 10.293, 24.847], [5.862, 3.891, 24.427], [5.988, 2.241, 20.665], [7.613, 1.233, 23.322], [2.013, 3.594, 16.655], [5.271, 7.889, 16.128], [4.112, 2.597, 24.794], [0.57, 4.602, 17.858], [4.117, 6.478, 23.321], [9.364, 0.114, 23.033], [0.327, 0.277, 12.622], [4.111, 5.041, 24.852], [1.762, 4.442, 19.536], [2.357, 2.637, 22.841], [0.617, 5.037, 24.856], [9.359, 7.891, 22.841], [5.866, 0.114, 23.029], [7.819, 3.272, 20.361], [2.202, 9.546, 14.392], [8.596, 7.723, 18.006], [4.432, 7.969, 18.034], [7.609, 6.101, 21.193], [8.604, 0.872, 18.743], [5.866, 9.142, 24.419], [5.859, 2.641, 22.838], [8.055, 2.826, 18.383], [7.612, 5.042, 24.856], [3.211, 0.057, 18.893], [6.207, 0.741, 15.886], [0.607, 2.595, 24.797], [9.361, 3.892, 24.431], [5.855, 5.726, 20.428], [5.865, 5.362, 23.037], [0.557, 6.668, 18.494], [7.614, 6.481, 23.326], [6.132, 2.133, 18.653], [4.17, 1.394, 21.185], [2.367, 9.139, 24.419], [0.617, 6.475, 23.324], [7.426, 6.117, 17.476], [1.445, 3.08, 13.68], [2.373, 7.886, 22.834], [7.606, 2.599, 24.799], [4.121, 7.848, 24.792], [9.365, 5.365, 23.044], [0.058, 0.872, 19.366], [4.113, 1.228, 23.319], [2.512, 2.526, 20.632], [0.7, 6.285, 21.216], [5.106, 9.72, 18.952], [10.15, 9.258, 19.335], [0.622, 7.846, 24.791], [0.48, 2.25, 20.935], [2.365, 5.359, 23.034], [9.364, 9.144, 24.424], [1.915, 0.486, 20.323], [10.242, 2.858, 18.512], [0.615, 10.286, 24.85], [1.378, 10.102, 16.154], [5.088, 6.359, 14.82], [3.371, 7.259, 14.306], [2.362, 0.111, 23.03], [0.612, 1.227, 23.324], [2.363, 3.891, 24.427], [3.283, 9.684, 16.913], [5.866, 7.89, 22.834], [7.124, 1.894, 14.893], [4.32, 0.727, 11.298], [9.698, 4.392, 20.94], [6.592, 4.769, 18.685], [7.926, 2.643, 16.306], [8.342, 6.149, 15.343], [5.93, 5.348, 16.293], [2.774, 8.433, 19.247], [6.146, 7.228, 18.897], [4.528, 3.863, 17.884], [4.064, 6.475, 21.097], [4.706, 9.905, 14.818], [9.336, 3.661, 14.394], [10.344, 1.643, 13.442], [4.771, 3.945, 20.374], [1.314, 0.602, 17.853], [2.292, 5.343, 11.958], [6.809, 5.238, 11.857], [9.698, 5.321, 14.6], [7.435, 9.509, 19.742], [2.628, 3.222, 14.991], [6.225, 7.224, 13.403], [0.498, 1.185, 15.116], [0.25, 8.66, 16.768], [0.478, 5.436, 15.798], [3.309, 2.093, 18.794]]}, "structure_after_r2SCAN": {"cell_angstrom": [10.5, 10.5, 30.0], "elements": "O O O O O O Si O O O O Si O Si O O O O O O Si Si O O O Si O O Si Si O O Si O O O Si Si O O O Si O Si O Si O O O O O Si Si Si O O Si Si O Si O Si O Si O O O Si O O O Si O O O Hf O O O Hf Hf Hf O O O Hf Hf O O O O O O O O O O O Hf O O Hf O Hf O Hf O O Hf Hf O O Hf O O Hf Hf Hf O O O O O Hf Hf Hf O O O O O O Hf O O O Hf Hf O O Hf Hf O O Mo O Pm O O O O O O Pm O Pm O Mo O O O O Mo Pm Mo O O O O O", "tags": "10001101011011010100010001101011110100110100101110011000110110110010001012112222121121221212222111111221211221212112211222212111121221121112221211111111111111111111111111", "positions_angstrom": [[10.294, 5.904, 12.824], [0.661, 9.747, 8.119], [6.392, 0.08, 5.855], [7.056, 6.276, 7.744], [6.147, 0.613, 13.231], [4.633, 8.962, 9.95], [3.548, 4.322, 8.366], [3.976, 4.641, 14.496], [1.014, 5.761, 5.496], [2.022, 9.597, 10.652], [9.234, 5.059, 17.716], [2.032, 4.522, 5.795], [3.632, 1.816, 15.035], [6.247, 9.09, 9.839], [0.21, 8.219, 6.001], [8.914, 2.23, 9.46], [8.786, 9.761, 6.844], [3.456, 5.444, 9.504], [6.623, 9.384, 8.269], [3.448, 2.837, 9.014], [7.683, 5.137, 8.675], [3.653, 9.794, 10.946], [4.848, 4.446, 7.397], [6.923, 8.059, 5.919], [3.56, 4.6, 5.144], [10.361, 5.657, 9.34], [6.549, 4.305, 9.493], [0.083, 6.417, 7.908], [1.488, 10.446, 9.36], [8.781, 2.547, 7.869], [6.812, 7.733, 10.606], [4.574, 4.01, 11.356], [2.696, 8.4, 13.423], [3.807, 9.079, 12.425], [0.452, 0.403, 5.741], [10.206, 2.748, 11.78], [10.4, 6.648, 6.298], [6.131, 1.59, 6.422], [0.329, 4.089, 9.571], [6.29, 3.177, 14.197], [1.228, 3.154, 5.346], [10.349, 2.619, 10.182], [7.602, 1.926, 6.981], [0.953, 1.858, 6.308], [0.607, 6.614, 10.408], [5.069, 4.354, 5.79], [8.778, 5.75, 9.69], [4.632, 6.586, 11.534], [6.563, 2.421, 11.356], [2.431, 1.623, 6.917], [10.278, 2.245, 7.362], [10.416, 8.251, 18.127], [5.96, 0.934, 11.67], [3.51, 1.493, 8.109], [5.62, 2.829, 5.47], [5.017, 1.381, 7.575], [6.239, 6.759, 11.797], [6.178, 3.945, 11.046], [8.871, 6.285, 5.811], [3.708, 5.348, 11.101], [0.85, 1.369, 9.8], [7.275, 6.494, 6.153], [8.733, 1.291, 13.785], [1.057, 6.418, 11.932], [2.263, 4.556, 7.407], [8.531, 4.134, 7.737], [6.749, 10.373, 10.7], [10.399, 9.663, 6.674], [6.222, 5.468, 5.398], [3.064, 0.186, 8.918], [1.439, 7.804, 12.641], [7.186, 9.444, 6.734], [3.889, 6.318, 18.242], [4.442, 10.443, 24.706], [7.587, 0.895, 20.963], [2.589, 6.792, 19.988], [9.678, 2.796, 22.704], [7.938, 8.003, 24.66], [7.944, 10.445, 24.709], [6.189, 4.044, 24.288], [6.284, 2.385, 20.55], [7.941, 1.385, 23.183], [2.351, 3.819, 16.584], [5.471, 8.076, 15.999], [4.44, 2.75, 24.656], [0.843, 4.809, 17.779], [4.444, 6.63, 23.182], [9.691, 0.266, 22.895], [0.554, 0.42, 12.648], [4.439, 5.193, 24.714], [2.089, 4.627, 19.403], [2.684, 2.79, 22.703], [0.944, 5.19, 24.718], [9.686, 8.044, 22.703], [6.193, 0.267, 22.891], [8.108, 3.426, 20.242], [2.377, 9.666, 14.364], [8.832, 7.907, 17.889], [4.686, 8.171, 17.956], [7.964, 6.2, 21.057], [8.887, 1.094, 18.532], [6.194, 9.295, 24.281], [6.187, 2.793, 22.7], [8.31, 3.063, 18.268], [7.939, 5.195, 24.718], [3.512, 0.282, 18.87], [6.341, 0.779, 15.832], [0.934, 2.748, 24.659], [9.688, 4.045, 24.293], [6.178, 5.912, 20.359], [6.193, 5.514, 22.898], [0.8, 6.862, 18.406], [7.941, 6.633, 23.188], [6.394, 2.358, 18.528], [4.465, 1.532, 21.014], [2.695, 9.292, 24.281], [0.945, 6.627, 23.186], [7.644, 6.298, 17.382], [1.536, 3.224, 13.678], [2.7, 8.039, 22.696], [7.934, 2.752, 24.661], [4.448, 8.001, 24.654], [9.693, 5.518, 22.906], [0.31, 1.104, 19.287], [4.441, 1.381, 23.181], [2.8, 2.766, 20.534], [0.983, 6.387, 21.082], [5.411, 9.926, 18.823], [10.362, 9.466, 19.228], [0.95, 7.998, 24.653], [0.769, 2.524, 20.792], [2.693, 5.512, 22.896], [9.692, 9.296, 24.286], [2.168, 0.72, 20.256], [10.504, 3.087, 18.411], [0.942, 10.439, 24.712], [1.617, 10.288, 16.142], [5.238, 6.473, 14.786], [3.481, 7.334, 14.318], [2.689, 0.264, 22.892], [0.94, 1.38, 23.186], [2.69, 4.044, 24.288], [3.543, 9.896, 16.843], [6.194, 8.042, 22.696], [7.25, 1.943, 14.849], [4.365, 0.753, 11.239], [9.952, 4.528, 20.895], [6.859, 4.959, 18.613], [8.045, 2.766, 16.197], [8.47, 6.284, 15.25], [6.072, 5.472, 16.249], [3.063, 8.644, 19.175], [6.409, 7.424, 18.8], [4.764, 4.105, 17.936], [4.369, 6.655, 20.975], [4.802, 10.017, 14.786], [9.424, 3.75, 14.317], [10.485, 1.758, 13.462], [5.041, 4.123, 20.284], [1.581, 0.81, 17.807], [2.322, 5.4, 11.926], [6.849, 5.223, 11.827], [9.814, 5.406, 14.542], [7.7, 9.799, 19.416], [2.829, 3.36, 14.906], [6.354, 7.267, 13.326], [0.632, 1.329, 15.128], [0.503, 8.835, 16.703], [0.648, 5.518, 15.675], [3.587, 2.304, 18.68]]}, "notes_on_the_results": {"known_limit": "Where our DFT code holds a lanthanide's 4f shell in the core, it uses pslibrary's PAW files with an added f projector. That projector was set by agreement with VASP, so a repeat in VASP isn't wholly independent. "}, "run_times": ["melt and quench of 2 cells with the learned potential PET-MAD, 64 runs (170 atoms): 2,472 to 7,018 s each on 4 vCPUs (AMD EPYC, Intel Xeon).", "r²SCAN relaxation in our DFT code, 126 runs (170 atoms): 130 to 1,284 s each on 16 vCPUs (AMD EPYC, Intel Xeon).", "HSE06 single point in our DFT code, 4 runs (170 atoms): 498 to 1,972 s each on 16 vCPUs (AMD EPYC, Intel Xeon)."]}